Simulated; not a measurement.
{"formula": "Li2LaAlH8", "space_group": "P-1", "property": "effective masses", "method": {"name": "r²SCAN without spin–orbit coupling or phonons, as the bare bands' conductivity masses, averaged over each edge's carriers at 300 K", "program": "The DFT code and BoltzTraP2 26.3.1", "known_error": "In our tests against HSE06 with spin–orbit coupling, r²SCAN's mean masses were 8% off for the electrons of 12 semiconductors and 13% off for the holes of nine, which were mostly too light."}, "notes": ["A carrier's mass is the harmonic mean over directions.", "The distance to the next band is the least at one k-point, among the states within 0.1 eV of the edge.", "Coordinates of k are in the reciprocal axes of the conventional cell.", "The remaining notes are on the crystal's structure and ground state.", "The gap in r²SCAN is typically 20 to 30% too narrow, by our tests."], "caution": "Some of these results are doubtful; see the notes after them.", "structure": {"cell": {"a": 4.56, "b": 4.564, "c": 5.799, "alpha": 89.41, "beta": 73.91, "gamma": 86.96}, "sites": [["Li", "2i", 0.448, 0.5211, 0.2461], ["La", "1a", 0, 0, 0], ["Al", "1f", 0.5, 0, 0.5], ["H", "2i", 0.1923, 0.2289, 0.6185], ["H", "2i", 0.2169, 0.4859, 0.0404], ["H", "2i", 0.2808, 0.7263, 0.6357], ["H", "2i", 0.4239, 0.9573, 0.2155]], "relaxed_in": "r²SCAN", "starting_structure": "a calculated one from the Alexandria database"}, "values": {"electron_mass_mₑ": 0.56, "electron_masses_by_direction_mₑ": {"at 15° from a": 0.33, "at 14° from [11−1]": 0.82, "at 14° from [1−1−1]": 0.91}, "electron_density_of_states_mass_mₑ": 1.1, "effective_density_of_conduction_states_at_300_K_per_cm3": 2.7e+19, "conduction_bottom_at": "Γ", "distance_to_the_next_conduction_band_eV": 0.82, "hole_mass_mₑ": 0.82, "hole_masses_by_direction_mₑ": {"at 21° from [11−1]": 0.52, "at 19° from [1−10]": 0.79, "at 16° from c": 2.0}, "hole_density_of_states_mass_mₑ": 0.91, "effective_density_of_valence_states_at_300_K_per_cm3": 2.2e+19, "valence_top_at": "zone-boundary point k = (0, 0, 0.5)", "distance_to_the_next_valence_band_eV": 0.43}, "ground_state": {"method": "r²SCAN", "program": "dft", "energy_above_hull_meV_per_atom": 55, "magnetic_order": "none"}, "notes_on_the_results": {"notes": ["HSE06 puts the conduction bottom at zone-boundary point k = (0.5, 0, 0.5), so the electrons' masses may differ from these."]}, "run_times": {"this_property": ["r²SCAN single point with band energies, 5 runs (12 atoms, 90 k-points): from 5 s (bands at 271 k-points) to 7 s (bands at 320 k-points) on 16 vCPUs (Intel Xeon), summing to 33 s.", "BoltzTraP2, band interpolation and Boltzmann transport (12 atoms, 2 bands, 777 irreducible k-points): 14 s on 4 vCPUs (AMD EPYC).", "Together these used 9.7 vCPU-minutes."]}}